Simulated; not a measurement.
{"formula": "Mg2HgZnSe4", "space_group": "I-42m", "property": "point defect", "of": {"defect": "Al on Mg's site"}, "method": {"name": "HSE06 supercell at one k-point, with the atoms held where r²SCAN+rVV10 left them after a search in PBEsol, and corrected for its size", "program": "VASP 6.6.1, with our DFT code for the band gap and the permittivities, and pydefect 0.10.1 for the correction", "known_error": "Twenty donors' levels were 0.13 eV from measured ones on average, but the eight deeper than 0.1 eV were 0.3 off and the worst 1.2."}, "notes": ["Charges from +1 to −1 were calculated, in a supercell of 48 atoms whose images lie 11.1 Å apart. There, at one mean-value k-point, away from Γ, VASP relaxed ten defect structures with PBEsol, and then, with r²SCAN+rVV10, the best at each charge that the defect held. A relaxation stops, often at its first step in the second functional, once it is predicted to gain under 4 meV more in the first or 8 meV in the second, and that gain is counted. One that runs out of steps may have up to 50 meV left. The size correction (after Kumagai and Oba) uses a static permittivity of 9.8 to 10.1 by axis.", "Only the nearest neighbours are listed, so longer bonds may be left out.", "A shallow level's depth isn't the hybrid's own, since the model takes its mass and permittivity from the study in r²SCAN.", "The remaining notes are on the crystal's structure and ground state.", "The gap in r²SCAN+rVV10 is typically 20 to 30% too narrow, by our tests.", "With spin–orbit coupling a gap in r²SCAN+rVV10 is usually too narrow, so it needn't be nearer the real one than the gap without."], "caution": "Some of these results are doubtful; see the notes after them.", "values": {"host_band_gap_eV": 2.13, "stable_charges": [1, 0], "transition_levels": [{"charges": "+1/0", "above_valence_band_eV": 2.11, "below_conduction_band_eV": 0.02, "kind": "shallow donor"}]}, "structure": {"cell": {"a": 5.936, "c": 11.681}, "sites": [["Mg", "4d", 0, 0.5, 0.25], ["Hg", "2a", 0, 0, 0], ["Zn", "2b", 0, 0, 0.5], ["Se", "8i", 0.2338, 0.2338, 0.3747]], "relaxed_in": "r²SCAN+rVV10", "starting_structure": "a calculated one from the Alexandria database"}, "ground_state": {"method": "r²SCAN+rVV10", "program": "our DFT code", "energy_above_hull_meV_per_atom": 29, "magnetic_order": "none"}, "notes_on_the_results": {"notes": ["VASP then ran HSE06 on two of the defect's structures and on the perfect cell, with the atoms held. Those are the states that were stable in r²SCAN or might become so, and the hybrid hasn't tested any other charge. The valence-band top is the perfect cell's highest level, moved by r²SCAN's step from its k-point to the true top, and the gap of 2.1 eV is HSE06's by our DFT code. These values leave out spin–orbit coupling, which narrows the ground state's gap by 0.11 eV.", "As the Fermi level rises through the gap, the defect's charge goes from +1 to 0. (+1/0) is shallow: no deeper state of its electron was found, and a hydrogen-like model with a calculated band mass of 0.16 free-electron masses binds it by roughly 0.022 eV. No negative state was found to be stable in the gap.", "Counting from the valence-band top, the study from r²SCAN+rVV10's energies, in the same gap, has (+1/0) shallow, about 0.022 eV from the conduction-band bottom by a hydrogen-like model.", "At a charge of +1, it has 4 Se at 2.42 Å, where Mg had 4 Se at 2.56 Å.", "In HSE06 some of the charge is in a band at a charge of 0, so that state is left out.", "At a charge of −1 the extra electrons spread widely from each of the search's usual starting structures that settled in PBEsol, whose conduction band lies too low. So three distorted starting structures were relaxed again at a k-point where that band lies 0.41 eV higher. The lowest structure that kept those electrons localised was relaxed in r²SCAN+rVV10 at the usual k-point, and kept them there too.", "These further numbers aren't settled. A state at a charge of 0 isn't counted, since some of the charge is in a band. If it is counted, then by HSE06's own states, at +1 and 0, (+1/0) lies 0.62 eV inside the conduction band. The energy of so spread an electron depends on the cell. At its one k-point, the perfect crystal's lowest empty level lies 0.96 eV above the conduction-band bottom, and the electron gains up to 0.11 eV by exchange with itself."]}, "run_times": {"this_property": ["Our DFT code, r²SCAN single point, 2 runs (8 atoms): 8 s (75 k-points) and 9 s (200 k-points) on 4 vCPUs (Intel Xeon 6975P-C).", "Our DFT code, r²SCAN single point with band energies, 3 runs (8 atoms): from 9 s (75 k-points, bands at 3 k-points) to 15 s (75 k-points, bands at 49 k-points) on 4 vCPUs, summing to 33 s.", "Our DFT code, HSE06 single point (8 atoms, 75 k-points): 30 s on 16 vCPUs (AMD EPYC).", "Our DFT code, r²SCAN DFPT Γ-point phonons, permittivity and Born charges with their ground state (8 atoms, 75 k-points, 7×7×7 k-mesh for the density and further k-points of its own for the field's response): 88 s on 4 vCPUs (AMD EPYC 9R45).", "pydefect, finite-size charge corrections, 18 runs: 2 to 4 s each on 4 vCPUs (AMD EPYC), summing to 48 s.", "Its runs, timed or not, include those on the perfect crystal, and the semilocal search for the defect's structures."]}}